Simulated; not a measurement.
{"formula": "Mg3CoPd2Sn3", "space_group": "P-62m", "property": "magnetic moments under pressure", "method": {"name": "r²SCAN, from cells of slightly less and more volume with the shape and atoms relaxed, at 0 K", "program": "dft", "known_error": "In our tests of r²SCAN on three strongly magnetic metals, the net moment's fall with pressure was within 12% of the measured one in two of them, but three times too small in YFe₂, and in 29 crystals whose d ln m/d ln V was 1 or more, another meta-GGA found no magnetic order in half, and typically differed by a factor of two in the rest."}, "notes": ["The values leave out spin–orbit coupling.", "The remaining notes are on the crystal's structure and ground state.", "r²SCAN puts the magnetic metals Cr, Fe and Co too low in energy beside many of their compounds, so one that has been made can seem unstable, most of all where that element is among its competing phases. r²SCAN puts grey tin, the reference for Sn, about 0.1 eV per atom too far below white tin, the metal (against the real difference in Mehl et al., arXiv:2010.07168). So a metal's formation energy can be about 0.1 eV too high for each Sn atom, as our fit to measured intermetallics also finds, with a wide scatter. That changes its energy above the hull only where elemental Sn is a competing phase.", "r²SCAN can give a metal moments that are too large, or that the real one lacks, and can choose the wrong order."], "caution": "The crystal's structure or ground state is in some doubt; see the notes after the results.", "values": {"log_moment_slope_with_log_volume": 2.68, "hydrostatic_bulk_modulus_GPa": 89.0}, "structure": {"cell": {"a": 7.55, "c": 3.289}, "sites": [["Mg", "3f", 0.3878, 0, 0], ["Co", "1a", 0, 0, 0], ["Pd", "2d", "1/3", "2/3", 0.5], ["Sn", "3g", 0.7291, 0, 0.5]], "relaxed_in": "r²SCAN", "starting_structure": "a calculated one from the Alexandria database"}, "ground_state": {"method": "r²SCAN", "program": "dft", "energy_above_hull_meV_per_atom": 37, "magnetic_order": "antiferromagnetic", "kind_of_order_is_decided_in_this_method": false}, "notes_on_the_results": {"notes": ["With 2% less and more volume (steps of 0.02 in ln V), and the shape and atoms relaxed, in the same magnetic order, the pressure changes by +1.89 and −1.68 GPa, which is a bulk modulus of 89.0 GPa. Each 1% of volume changes a by 0.22% and c by 0.56%.", "The integral of the spin density's size, which is 0.14 μB per atom, changes by −5.17% when squeezed and by +5.56% when stretched, so d ln m/d ln V is 2.68.", "The remaining notes are on the crystal's structure and ground state.", "The magnetic order is undecided, since the lowest states are too close to rank with confidence."]}, "run_times": {"this_property": ["r²SCAN relaxation in a fixed cell, 8 runs (18 atoms, 288 k-points, spin-polarised): from 78 s (2 steps) to 2.2 min (3 steps) on 16 vCPUs (AMD EPYC), summing to 14 min."]}}